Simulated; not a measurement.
{"formula": "ZrTiSe4", "space_group": "P2/m", "property": "Seebeck coefficient against doping and temperature", "of": {"carriers": "electrons"}, "method": {"name": "Boltzmann equation at a constant relaxation time, on r²SCAN's bands with spin–orbit coupling and without rVV10", "program": "The DFT code and BoltzTraP2 26.3.1", "known_error": "In our tests on six undoped semimetals at 300 K, it had the wrong sign in four, and missed the measured coefficients by 9 to 177 μV/K. In later tests with the DFT code on ScAs and WSi₂, whose bands overlap by over 1 eV, it had the right signs, and missed their small coefficients by up to 7 μV/K. Our only test on a doped crystal whose bands overlap by over 0.1 eV in r²SCAN was Cu₃SbSe₄, which is really a semiconductor, and there it missed measured coefficients by up to 340 μV/K."}, "notes": ["BoltzTraP2 interpolated the bands from 630 k-points that symmetry leaves distinct, and misses further points near the edges by about 1 meV.", "Each mass is that of one parabolic band with as many electrons and the same conductivity or Seebeck coefficient. Those are of the electrons alone, and count the undoped crystal's own among them.", "The values without an axis are for grains of all orientations side by side. In so low a symmetry the axes are the conductivity's principal ones, which are found anew at each doping and temperature.", "While one sign of carrier conducts, the coefficient depends on how the relaxation time changes with energy, and not on its length. The second set of values has scattering in proportion to the density of states, which in doped crystals missed measurements by more, nearly always falling short, and sometimes had the wrong sign. Among undoped semimetals it had the measured sign in CoSi, NbP, NbAs, TaAs and ScAs, but on r²SCAN's bands not in Fe₂VAl.", "Doping only moves the Fermi level in the static crystal's bands, which is crude at 10²¹ per cm³. Phonon drag and polarons are left out, and whether the crystal can be so doped or so heated isn't calculated."], "caution": "Some of these results are doubtful; see the notes after them.", "structure": {"cell": {"a": 6.37, "b": 3.675, "c": 6.113, "beta": 90.06}, "sites": [["Zr", "1a", 0, 0, 0], ["Ti", "1e", 0.5, 0.5, 0], ["Se", "2m", 0.3456, 0, 0.248], ["Se", "2n", 0.1787, 0.5, 0.7436]], "relaxed_in": "r²SCAN+rVV10", "starting_structure": "a calculated one from the Materials Project"}, "values": {"net_doping_per_cm3": [1e+18, 1e+19, 1e+20, 1e+21], "seebeck_coefficient_microvolt_per_K": {"300 K": [18, 5, -88, -73], "600 K": [22, 15, -52, -121], "900 K": [22, 19, -17, -133]}, "seebeck_coefficient_with_scattering_by_density_of_states_microvolt_per_K": {"300 K": [64, 65, 41, -27], "600 K": [66, 66, 64, -25], "900 K": [68, 68, 68, 8]}, "seebeck_coefficient_by_axis_microvolt_per_K": {"best conducting": {"300 K": [17, 5, -100, -78], "600 K": [-9, -17, -83, -127], "900 K": [-16, -19, -56, -142]}, "second": {"300 K": [7, -6, -78, -70], "600 K": [15, 9, -53, -119], "900 K": [13, 9, -25, -136]}, "third": {"300 K": [69, 51, -75, -48], "600 K": [129, 124, 69, -77], "900 K": [140, 139, 125, -43]}}, "conductivity_over_relaxation_time_1e18_per_ohm_m_s": {"300 K": [4.6, 4.6, 5.7, 34], "600 K": [9.6, 9.6, 9.7, 32], "900 K": [17, 16, 16, 32]}, "conductivity_over_relaxation_time_by_axis_1e18_per_ohm_m_s": {"best conducting": {"300 K": [6.3, 6.2, 8.0, 52], "600 K": [13, 12, 13, 51], "900 K": [21, 21, 22, 49]}, "second": {"300 K": [6.1, 6.1, 7.5, 41], "600 K": [12, 12, 12, 39], "900 K": [20, 20, 20, 39]}, "third": {"300 K": [1.5, 1.4, 1.7, 7.2], "600 K": [4.3, 4.2, 3.5, 6.4], "900 K": [8.4, 8.3, 7.2, 6.4]}}, "undoped_seebeck_coefficient_microvolt_per_K": {"300 K": 20, "600 K": 22, "900 K": 22}, "undoped_seebeck_coefficient_with_scattering_by_density_of_states_microvolt_per_K": {"300 K": 64, "600 K": 66, "900 K": 68}, "undoped_seebeck_coefficient_by_axis_microvolt_per_K": {"best conducting": {"300 K": 18, "600 K": -8, "900 K": -15}, "second": {"300 K": 9, "600 K": 16, "900 K": 13}, "third": {"300 K": 71, "600 K": 129, "900 K": 140}}, "undoped_conductivity_over_relaxation_time_1e18_per_ohm_m_s": {"300 K": 4.6, "600 K": 9.6, "900 K": 17}, "undoped_conductivity_over_relaxation_time_by_axis_1e18_per_ohm_m_s": {"best conducting": {"300 K": 6.3, "600 K": 13, "900 K": 21}, "second": {"300 K": 6.1, "600 K": 12, "900 K": 20}, "third": {"300 K": 1.5, "600 K": 4.3, "900 K": 8.4}}, "undoped_carriers_of_each_sign_per_cm3": {"300 K": 3.2e+19, "600 K": 8.4e+19, "900 K": 1.7e+20}, "fermi_level_above_the_conduction_band_bottom_eV": {"300 K": [0.02, 0.03, 0.07, 0.2], "600 K": [0.0, 0.0, 0.04, 0.18], "900 K": [-0.02, -0.02, 0.0, 0.15]}, "conductivity_mass_in_electron_masses": {"300 K": [0.66, 0.66, 0.69, 0.84], "600 K": [0.77, 0.77, 0.79, 0.89], "900 K": [0.89, 0.89, 0.89, 0.98]}, "seebeck_mass_in_electron_masses": {"300 K": [1.3, 1.4, 1.6, 2.5], "600 K": [2.0, 2.0, 2.1, 2.4], "900 K": [2.2, 2.2, 2.2, 2.3]}, "highest_power_factor_over_relaxation_time_1e10_W_per_m_K2_s": {"300 K": 18, "600 K": 47, "900 K": 56}, "doping_at_that_power_factor_per_cm3": {"300 K": 9e+20, "600 K": 1e+21, "900 K": 1e+21}, "seebeck_coefficient_at_that_power_factor_microvolt_per_K": {"300 K": -77, "600 K": -121, "900 K": -133}, "with_a_coefficient_of_at_least_100_microvolt_per_K": {"highest_power_factor_over_relaxation_time_1e10_W_per_m_K2_s": {"300 K": 15}, "doping_at_that_power_factor_per_cm3": {"300 K": 4e+20}, "seebeck_coefficient_at_that_power_factor_microvolt_per_K": {"300 K": -100}}, "overlap_of_these_bands_eV": 0.1}, "ground_state": {"method": "r²SCAN+rVV10", "program": "dft", "energy_above_hull_meV_per_atom": 20, "magnetic_order": "none"}, "notes_on_the_results": {"notes": ["The undoped crystal's own electrons and holes change the coefficient by 10 μV/K or more up to 10²⁰ per cm³ at 300 K, up to 10²⁰ at 600 K and up to 10²¹ at 900 K, and the second set's often at heavier doping and lower temperature too. Those values, of which some even have their sign reversed, hang on the overlap, and on giving electrons and holes the same relaxation time. r²SCAN can close a real gap. HSE06 gives these bands a gap of 0.23 eV.", "The bands have an overlap of 0.10 eV, against a gap or overlap of under 0.05 eV without spin–orbit coupling. A narrow gap or an overlap can change much with the method, and these results with it.", "Within 0.3 eV of their bottom, the conduction bands have minima at the zone-boundary point k = (0.5, 0.5, −0.5) (one valley), at the zone-boundary point k = (0, 0, 0.5) (one valley, 0.04 eV higher) and at the zone-boundary point k = (0.5, 0.5, −0.5) (one valley, 0.15 eV higher). Here k is in the reciprocal axes of the conventional cell. Valleys with a barrier of under 15 meV between them count as one.", "If the real crystal has a gap, even HSE06 may leave it too narrow or closed, since the structure was relaxed without one, which can move the bonds that set it.", "The undoped values hang on the overlap, and the coefficient above all on the assumption that electrons and holes have the same relaxation time.", "The highest power factor is sought among the dopings of 10¹⁷ to 10²¹ per cm³ that give the coefficient the carriers' own sign, and leave the Fermi level within 0.5 eV of the overlap. At 600 and 900 K it is still rising at one of those limits. At 300 K its coefficient is under 100 μV/K in size, so the carriers' own conduction of heat would leave a poor thermoelectric.", "The remaining notes are on the crystal's structure and ground state.", "The ground state's bands, in r²SCAN+rVV10, touch or overlap only slightly, and that functional can close a real gap."]}, "run_times": {"this_property": ["r²SCAN single point, 2 runs (6 atoms): 7 s (60 k-points) and 23 s (576 k-points) on 4 vCPUs (AMD EPYC).", "r²SCAN single point with band energies, 2 runs (6 atoms, 288 k-points): 11 s (bands at 436 k-points) and 25 s (bands at 1,422 k-points) on 16 vCPUs (AMD EPYC).", "r²SCAN single point with band energies (6 atoms, 288 k-points, bands at 25 k-points): 13 s on 4 vCPUs (AMD EPYC).", "r²SCAN+SOC single point with band energies, 4 runs (6 atoms, 360 k-points): from 18 s (bands at 35 k-points) to 40 s (bands at 297 k-points) on 16 vCPUs (AMD EPYC), summing to 1.8 min.", "BoltzTraP2, band interpolation and Boltzmann transport (6 atoms, 7 bands, 630 irreducible k-points): 48 s on 4 vCPUs (AMD EPYC).", "BoltzTraP2, band interpolation and search for valleys (6 atoms, 7 bands, 630 irreducible k-points): 39 s on 4 vCPUs (AMD EPYC).", "Together these used 47 vCPU-minutes."]}}